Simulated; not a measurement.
{"formula": "Rb2TcBr4F2", "space_group": "C2/m", "property": "relaxed structure and formation energy", "method": {"name": "r²SCAN+rVV10", "program": "dft"}, "notes": ["A learned potential took the relaxation's first steps, and DFT finished it. No distortion of lower symmetry was looked for, except any that an order of spins or orbitals brings, so the crystal may be unstable against one.", "The hull is built from a list of measured and predicted phases of these elements, in the same method. Most of those were relaxed by a learned potential and then loosely by DFT, which in a few left the potential's cell as it was.", "In our tests the cohesive energies of 22 transition metals missed by 0.4 eV per atom on average, and a compound carries its elements' errors in proportion.", "The density takes Tc's mass number as 98.", "The formation energy is relative to bcc Rb, hcp Tc, solid Br₂ and F₂ molecules.", "Our list of phases has no other structure of this formula, so none was compared.", "Technetium has no stable isotope, so this crystal is radioactive.", "Its gap is called direct or indirect in the zone of the magnetic cell, which is twice as large as the crystal's primitive cell and folds its bands.", "Without a U, the gap in r²SCAN+rVV10 of a compound with moments on an open d shell can be several times too narrow.", "r²SCAN+rVV10 can choose the wrong magnetic order, or give one to a crystal that really has none."], "structure": {"cell": {"a": 11.96, "b": 7.269, "c": 7.258, "beta": 127.48}, "sites": [["Rb", "4i", 0.2503, 0, 0.807], ["Tc", "2a", 0, 0, 0], ["Br", "8j", 0.0357, 0.2447, 0.2781], ["F", "4i", 0.1991, 0, 0.1405]], "relaxed_in": "r²SCAN+rVV10", "before_relaxation": {"source": "a calculated one from the Alexandria database", "space_group": "C2/m", "cell": {"a": 12.453, "b": 7.545, "c": 7.357, "beta": 125.93}, "sites": [["Rb", "4i", 0.2515, 0, 0.8044], ["Tc", "2a", 0, 0, 0], ["Br", "8j", 0.0364, 0.2386, 0.2748], ["F", "4i", 0.1895, 0, 0.1231]]}}, "values": {"formation_energy_eV_per_atom": -1.798, "energy_above_hull_meV_per_atom": 47, "cohesive_energy_eV_per_atom": 3.58, "band_gap_eV": 1.86, "gap_is_direct": false, "least_direct_gap_eV": 1.89, "density_g_per_cm3": 4.15, "volume_Å3_per_atom": 27.82, "magnetic_order": "antiferromagnetic", "kind_of_order_is_decided_in_this_method": true, "net_moment_μB_per_formula_unit": 0.0, "dimensions_of_bonding": 3, "is_polar": false, "nearest_neighbours_Å": {"Tc–F": 1.94, "Tc–Br": 2.52, "Rb–F": 2.83}, "neighbours": {"Rb": "3 F (1 at 2.83 and 2 at 3.67 Å) and 8 Br at 3.51 to 3.56 Å", "Tc": "2 F at 1.94 Å (180° apart) and 4 Br at 2.52 Å [TcF₂Br₄ octahedron]", "Br": "1 Tc at 2.52 Å and 4 Rb at 3.51 to 3.56 Å", "F": "1 Tc at 1.94 Å and 3 Rb (1 at 2.83 and 2 at 3.67 Å)"}, "lowest_mixture_of_other_formulas": [{"formula": "Rb2TcBr6", "space_group": "Fm-3m", "share_of_atoms": 0.667, "formation_energy_eV_per_atom": -1.314, "structure_is_by_analogy": true}, {"formula": "Rb2TcF6", "space_group": "P-3m1", "share_of_atoms": 0.333, "formation_energy_eV_per_atom": -2.906}], "energy_above_that_mixture_meV_per_atom": 47}, "notes_on_the_results": {"on_the_method": {"known_error": "On compounds with a large volume per atom in our tests, it missed measured formation enthalpies by 0.06 eV per atom and volumes by 1.7% on average. Its competing phases and elements may have used any of our builds. Put on one zero, their energies agreed within 0.13 meV per atom in nine of ten, but about one magnetic run in fifty ended in another state."}}, "run_times": {"relaxation_and_ground_state": ["The learned potential PET-MAD, first guess at the structure, which DFT may not use (9 atoms): 10 s on 4 vCPUs (AMD EPYC).", "r²SCAN+rVV10 single point, 7 runs (9 atoms): from 6 s (3×3×3 k-mesh, light settings) to 20 s (36 k-points, spin-polarised) on 4 vCPUs (Intel Xeon), summing to 84 s.", "r²SCAN+rVV10 single point, 7 runs (spin-polarised): from 6 s (18 atoms, 18 k-points, light settings) to 35 s (18 atoms, 72 k-points) on 16 vCPUs, summing to 83 s.", "r²SCAN+rVV10 relaxation (9 atoms, 36 k-points, spin-polarised, 6 steps): 7 s on 16 vCPUs (AMD EPYC).", "r²SCAN+rVV10 single point with band energies, 2 runs (18 atoms, 72 k-points, spin-polarised): 20 s (bands at 76 k-points) and 46 s (bands at 89 k-points) on 16 vCPUs.", "Together these used 48 vCPU-minutes."]}}